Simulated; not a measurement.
{"formula": "BiOCl", "space_group": "P4/nmm", "property": "the band gap in LAK, TASK, mTASK or HLE17, semilocal stand-ins for a hybrid", "method": {"name": "a meta-GGA made for gaps, starting from the crystal as relaxed in r²SCAN+rVV10", "program": "VASP 6.6.1", "settings": {"functional": "LAK"}, "run_in": "LAK", "in_general": "Each meta-GGA is self-consistent on the ground state's structure and magnetic order, without spin–orbit coupling. In our tests against measured gaps, mean errors for s–p semiconductors and wide-gap insulators were: TASK +0.1 and −0.5 eV, mTASK +0.4 and +0.5, LAK −0.2 and −2.4, HLE17 −0.3 and −1.7, and r²SCAN −0.6 and −2.5. All were low for oxides with empty d shells, and TASK averaged −0.7 in oxides and fluorides. VASP gives the levels, and our own scripts find the band edges. Any check in GPAW calls Libxc through a wrapper of our own for LAK and HLE17, and makes some of its PAW files afresh."}, "structure": {"origin_choice": 2, "cell": {"a": 3.887, "c": 7.377}, "sites": [["Bi", "2c", 0.25, 0.25, 0.17], ["O", "2a", 0.75, 0.25, 0], ["Cl", "2c", 0.25, 0.25, 0.6492]], "relaxed_in": "r²SCAN+rVV10", "starting_structure": "a measured one from the Crystallography Open Database"}, "values": {"band_gap_in_LAK_in_eV": 3.32, "excess_of_the_least_direct_gap_over_the_band_gap_in_LAK_in_eV": 0.39}, "notes_on_the_results": {"notes": ["Band gap in LAK, by VASP, on the structure that r²SCAN+rVV10 gave: 3.32 eV, indirect, from a point near k = (0.39, 0, 0.5) to Z. The least direct gap is 3.71 eV, at Z. Here k is in the reciprocal axes of the conventional cell.", "Band gap in r²SCAN+rVV10 itself, by our DFT code in the ground state: 2.98 eV, indirect, from a point near k = (0.41, 0, 0.48) to Z."]}, "run_times": {"this_calculation": ["VASP, LAK ground state and band-edge search (6 atoms, 72 k-points): 99 s on 16 vCPUs (AMD EPYC)."]}}